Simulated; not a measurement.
{"formula": "MgSO4", "space_group": "Pnma", "property": "point defect", "of": {"defect": "V on Mg's site"}, "method": {"name": "r²SCAN supercell at one k-point, searched from several starting structures in PBEsol, relaxed in VASP, given its energies by single points in our DFT code, corrected for its size, and set against HSE06's band edges", "program": "VASP 6.6.1 for the supercells' structures, with our DFT code for their energies, our DFT code for the band edges and the permittivity, and pydefect 0.10.1 for the correction", "known_error": "Twenty-nine levels of Ti to Cu, nearly all in tetrahedral semiconductors, were 0.2 eV from measured ones on average, but both in gaps of over 3.5 eV were 0.8 too high; formation energies were 0.5 eV off for Schottky and Frenkel pairs, nearly all in halides, and a like calculation of neutral oxygen vacancies was 0.8 eV off. All those tests but the oxygen vacancies' had VASP's energies for the supercells, and not our DFT code's. The cells weren't relaxed again in our DFT code, which would usually change the energies only slightly. A capture's relaxation and emission peak are more sensitive to that."}, "notes": ["Charges from +3 to −1 were calculated, in a supercell of 96 atoms whose images lie 10.9 Å apart. There, at one mean-value k-point, away from Γ, VASP relaxed 28 defect structures with PBEsol, and then, with r²SCAN, the best at each charge that the defect held. A relaxation stops, often at its first step in the second functional, once it is predicted to gain under 4 meV more in the first or 8 meV in the second, and that gain is counted. One that runs out of steps may have up to 50 meV left. The size correction (after Kumagai and Oba) uses a static permittivity of 6.6 to 9.5 by axis.", "The remaining notes are on the crystal's structure and ground state.", "The gap in r²SCAN is typically 20 to 30% too narrow, by our tests."], "caution": "Some of these results are doubtful; see the notes after them.", "structure": {"cell": {"a": 8.611, "b": 6.66, "c": 4.756}, "sites": [["Mg", "4a", 0, 0, 0], ["S", "4c", 0.1788, 0.25, 0.476], ["O", "4c", 0.1244, 0.25, 0.7728], ["O", "4c", 0.3529, 0.25, 0.4613], ["O", "8d", 0.1249, 0.0674, 0.3367]], "relaxed_in": "r²SCAN", "starting_structure": "a measured one from the Crystallography Open Database"}, "values": {"host_band_gap_eV": 7.84, "stable_charges": [3, 2, 1, 0, -1], "transition_levels": [{"charges": "+3/+2", "above_valence_band_eV": 0.15, "below_conduction_band_eV": 7.69}, {"charges": "+2/+1", "above_valence_band_eV": 1.4, "below_conduction_band_eV": 6.44}, {"charges": "+1/0", "above_valence_band_eV": 3.46, "below_conduction_band_eV": 4.38}, {"charges": "0/-1", "above_valence_band_eV": 7.57, "below_conduction_band_eV": 0.27}], "formation_energy_with_fermi_level_at_valence_band_top_eV": {"+3": -4.1, "+2": -3.94, "+1": -2.54, "0": 0.91, "-1": 8.48}, "formation_energy_with_fermi_level_in_mid_gap_eV": 0.91, "growth_for_these_energies": {"favours_the_defect": "most", "chemical_potentials_from_elements_at_0_K_eV": {"V": -4.15, "Mg": -5.23}, "in_equilibrium_with": ["elemental S", "solid V₆O₁₃ from the Materials Project", "solid VO(SO₄) from the Materials Project"]}, "unpaired_electrons": {"+3": 0, "+2": 1, "+1": 2, "0": 3, "-1": 4}, "capture_of_a_carrier": {"charge_before": 1, "captures": "electron", "zero_phonon_line_eV": 4.38, "relaxation_energy_eV": 1.22, "mean_phonon_energy_meV": 100, "huang_rhys_factor": 12.2, "classical_barrier_to_nonradiative_capture_eV": 2.04, "emission_peak_if_radiative_eV": 3.16, "emission_width_at_300_K_eV": 0.84}}, "ground_state": {"method": "r²SCAN", "program": "our DFT code", "energy_above_hull_meV_per_atom": 5, "magnetic_order": "none"}, "notes_on_the_results": {"notes": ["Aligned by the mean electrostatic potential, HSE06's valence-band top lies 0.87 eV below r²SCAN's, and its conduction-band bottom 0.37 eV above r²SCAN's, whose gap is 6.59 eV with the supercell's settings. Unless it is said below, a deep level stays put while those edges move, so its depth changes by that edge's shift.", "The formation energies and levels are from single points in our DFT code with r²SCAN, at the same k-point, on the structures that VASP relaxed: the perfect cell's and the defect's at charges of +3, +2, +1, 0 and −1. The elements' energies are our DFT code's too, as the chemical potentials are. The structures, the spins, the orbitals that decide which states count and the relaxation that follows a capture are VASP's. So are r²SCAN's own gap and band edges above, and the energy by which the perfect crystal traps a carrier, which therefore compares only roughly with the energies here.", "At a charge of +3, it has 6 O at 1.83 to 1.95 Å, where Mg had 6 O at 1.98 to 2.26 Å. At a charge of +2, with one unpaired electron and 87% of the atoms' spin on one V, it has 6 O at 1.87 to 2.04 Å, where Mg had 6 O at 1.98 to 2.26 Å. At a charge of +1, with two unpaired electrons and 96% of the atoms' spin on one V, it has 6 O at 1.95 to 2.15 Å, where Mg had 6 O at 1.98 to 2.26 Å. At a charge of 0, with three unpaired electrons and 98% of the atoms' spin on one V, it has 6 O at 2.07 to 2.25 Å, where Mg had 6 O at 1.98 to 2.26 Å. At a charge of −1, with four unpaired electrons and 95% of the atoms' spin on one V, it has 6 O at 2.13 to 2.54 Å, where Mg had 6 O at 1.98 to 2.26 Å.", "At a charge of +1 the defect can capture an electron from the conduction-band bottom, which frees 4.38 eV. The atoms then move, by 1.8 amu^½ Å in mass-weighted distance, and give 1.22 eV to phonons, so the emission peaks at 3.16 eV. Of that relaxation, 0.53 eV is the correction for the cell's size, mostly for the ions' polarisation beyond it. The motion and its forces are only those within the cell. By the forces that set off that motion, the phonons' mean energy is 100 meV, and so the Huang–Rhys factor is 12. That makes the band 0.82 eV wide at half its height in the cold, and 0.84 eV at 300 K. The two states' parabolas cross 2.0 eV up, which is the classical barrier to capture without light. Any error in HSE06's gap passes into these energies. Stiff modes rule the phonons' mean energy, so the Huang–Rhys factor is a lower bound. This isn't the light of a transition within V's own d or f shells, which wasn't calculated. The electron is taken from its band's edge, though by this method it first traps itself in this crystal, by 2.07 eV, which would lower the zero-phonon line by as much. In our tests in GaN, this method's emission peaks were 0.15 to 0.9 eV too low.", "Where V has a partly filled d or f shell, its levels are less sure, since r²SCAN misplaces such a shell. That near the valence-band top, and at so high a charge, (+3/+2) may not lie in the gap at all, given the error of the correction for the cell's size.", "O₂ is taken as no richer than at 1000 K and 1 bar, and all else is at 0 K. With the Fermi level less than 2.54 eV above the valence-band top its energy is below zero, so it would form until it had pushed the Fermi level back.", "The size correction reaches 2.1 eV, so the energy at a charge of +3 is less sure. The level (+3/+2) lies inside r²SCAN's own valence band, and would leave the gap if it moved with that edge to HSE06's. The level (0/−1) lies inside r²SCAN's own conduction band, and would leave the gap if it moved with that edge to HSE06's. By this method, the last hole at a charge of +3 is bound hardly more deeply, if at all, than one that traps itself in the perfect crystal, which gains 1.04 eV with its self-interaction avoided. So it may belong or pass to the host, and that charge may not be stable. By this method, the last electron at a charge of −1 is bound hardly more deeply, if at all, than one that traps itself in the perfect crystal, which gains 2.07 eV with its self-interaction avoided. So it may belong or pass to the host, and that charge may not be stable. Only the nearest neighbours are listed, so longer bonds may be left out. HSE06 often makes so wide a gap too narrow, by a few tenths of an eV or, in the widest, by over 2 eV, so levels may lie further from one edge or both than is given, and one just inside the true gap may be missed. The edges' error also passes into the formation energies of charged states, and of those with a shallow or localised carrier.", "The remaining notes are on the crystal's structure and ground state.", "The crystal lies 5 meV per atom above another structure of this formula, a measured one (COD 2300128) in space group Cmcm."]}, "run_times": {"this_property": ["Our DFT code, r²SCAN single point (24 atoms, 36 k-points): 7 s on 4 vCPUs (Intel Xeon).", "Our DFT code, HSE06 single point with band energies (24 atoms, 24 k-points, bands at 2 k-points): 49 s on 16 vCPUs (Intel Xeon).", "Our DFT code, r²SCAN single point with band energies (24 atoms, 90 k-points, bands at 4 k-points): 18 s on 4 vCPUs (Intel Xeon).", "Our DFT code, r²SCAN DFPT Γ-point phonons, permittivity and Born charges with their ground state (24 atoms, 36 k-points, further k-points of its own for the field's response): 1.9 min on 4 vCPUs (Intel Xeon 6975P-C).", "pydefect, finite-size charge corrections, 28 runs: 2 to 3 s each on 4 vCPUs (AMD EPYC), summing to 64 s.", "Our DFT code, r²SCAN single point, 6 runs (96 atoms, 1 k-point): from 22 s (charged cell) to 3.1 min (spin-polarised, charged cell) on 4 vCPUs (Intel Xeon), summing to 10 min.", "Its runs, timed or not, include those on the perfect crystal, and any on an element, but not those behind its hull of competing phases."]}}